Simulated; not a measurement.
{"formula": "LiAg2Al", "space_group": "Fm-3m", "property": "Bader charges", "method": {"name": "r²SCAN, with Bader's analysis of the density", "program": "our DFT code", "known_error": "In our tests on over 100 crystals, our DFT code's and VASP's mean charges of an element differed by 0.01 e in the median, and by about 0.3 e at most, in perchlorates, where our DFT code's match a calculation with all the electrons."}, "notes": ["A Bader charge is not an oxidation state: in a salt it's usually smaller, and in an alloy it also counts how the atoms share the space.", "Our own script averages the atoms' charges, and gives any maximum of the density on a bond between two like atoms of a non-metal or metalloid to those atoms.", "Electrons between the atoms, as in an electride, count as an atom's unless the density has a maximum there."], "values": {"mean_charges_e": {"Li": 0.85, "Ag": -0.96, "Al": 1.07}, "mean_basin_volumes_Å3": {"Li": 3.3, "Ag": 23.6, "Al": 11.7}}, "structure": {"cell": {"a": 6.285}, "sites": [["Li", "4a", 0, 0, 0], ["Ag", "8c", 0.25, 0.25, 0.25], ["Al", "4b", 0.5, 0.5, 0.5]], "relaxed_in": "r²SCAN", "starting_structure": "a measured one from the Crystallography Open Database"}, "ground_state": {"method": "r²SCAN", "program": "our DFT code", "energy_above_hull_meV_per_atom": 0, "magnetic_order": "none"}, "run_times": {"this_property": ["Our DFT code, r²SCAN single point with Bader charges (4 atoms, 15×15×15 k-mesh): 6 s on 4 vCPUs (AMD EPYC)."]}}